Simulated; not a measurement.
{"series": "Capture at the levels of Ge_Hf in hafnon, HfSiO₄", "what_changes": "the charge", "about": "These values are gathered from the members' own records, and the series may have further members that aren't given here. A pair of members is compared in the methods that have both. The methods disagree on it if two put it in opposite orders, each by more than any stated margin, and it's otherwise too close to tell if one is within that margin. Signs are counted likewise. A percentage is null where the mean size is within the margin. Agreement between methods doesn't show that they're right.", "quantities": [{"quantity": "the level above the valence band, in eV", "methods_and_checks": ["DFT, in supercells of 120 to 224 sites, with the screened hybrid HSE06, r²SCAN with 1/ε∞ of exact exchange (DD-r²SCAN), the middle-range hybrid HISS and plain r²SCAN. Each has its own band edges and its own curves, along the line between the two charges' minima. A small v is a vacancy. HSE06's levels passed their lab check, missing 55 measured ones, mostly in Si, Ge and GaN, by 0.13 eV on average (10% of the gap), while HISS's and r²SCAN's failed it. HSE06's differences within a host missed by 0.14 eV, nearly their own mean size, its only three in oxides were about 0.4 eV too shallow, and no gate oxide or silicon nitride was checked."], "members": [{"member": "(+1/0)", "note": "It's outside the gap in r²SCAN.", "HSE06": 0.52, "DD-r²SCAN": 1.29, "HISS": 1.06, "r²SCAN": -0.05}, {"member": "(0/-1)", "note": "-1 is never the stable charge.", "HSE06": 4.05, "DD-r²SCAN": 4.82, "HISS": 4.75, "r²SCAN": 3.21}, {"member": "(-1/-2)", "note": "-1 is never the stable charge.", "HSE06": 3.86, "DD-r²SCAN": 4.72, "HISS": 4.48, "r²SCAN": 3.17}], "agreement": {"margin": 0.03, "all methods": {"on_each_pair's_order": {"agree": 3, "disagree": 0}}, "DD-r²SCAN against HSE06": {"on_each_member's_sign": {"agree": 3, "disagree": 0}, "on_each_pair's_order": {"agree": 3, "disagree": 0}, "mean_difference": 0.8, "mean_absolute_difference_as_percent_of_the_mean_size": 28.5, "mean_absolute_difference_in_changes_between_members_as_percent_of_their_mean_size": 2.5}, "HISS against HSE06": {"on_each_member's_sign": {"agree": 3, "disagree": 0}, "on_each_pair's_order": {"agree": 3, "disagree": 0}, "mean_absolute_difference_as_percent_of_the_mean_size": 22.1, "mean_absolute_difference_in_changes_between_members_as_percent_of_their_mean_size": 4.5}, "r²SCAN against HSE06": {"on_each_pair's_order": {"agree": 3, "disagree": 0}, "mean_difference": -0.7, "mean_absolute_difference_as_percent_of_the_mean_size": 24.9, "mean_absolute_difference_in_changes_between_members_as_percent_of_their_mean_size": 7.6}}}, {"quantity": "the mean of the two charges' relaxation energies, in eV", "methods_and_checks": ["DFT, in supercells of 120 to 224 sites, with the screened hybrid HSE06, r²SCAN with 1/ε∞ of exact exchange (DD-r²SCAN), the middle-range hybrid HISS and plain r²SCAN. Each has its own band edges and its own curves, along the line between the two charges' minima. A small v is a vacancy. These missed their lab check: 20 in HSE06, mostly in GaN, were too large by 0.17 eV on average (53% of their mean), as an offset and not a factor, though changes within a host were good to 28%."], "members": [{"member": "(+1/0)", "note": "HSE06's and r²SCAN's rest on an extended curve.", "HSE06": 1.1, "DD-r²SCAN": 1.3}, {"member": "(0/-1)", "note": "-1 is never the stable charge.", "HSE06": 1.62, "DD-r²SCAN": 1.79, "HISS": 1.85, "r²SCAN": 1.48}, {"member": "(-1/-2)", "note": "-1 is never the stable charge.", "HSE06": 1.39, "DD-r²SCAN": 1.58, "HISS": 1.6, "r²SCAN": 1.31}]}, {"quantity": "the classical barrier to capturing an electron, in eV, where the level is in the gap and the curves give one under 2.5", "methods_and_checks": ["DFT, in supercells of 120 to 224 sites, with the screened hybrid HSE06, r²SCAN with 1/ε∞ of exact exchange (DD-r²SCAN), the middle-range hybrid HISS and plain r²SCAN. Each has its own band edges and its own curves, along the line between the two charges' minima. A small v is a vacancy. These missed their lab check: half of 16 in HSE06 were 0.12 to 2.3 eV where the measured activation energy is under 0.09, so a high one doesn't show that the real capture is slow."], "members": [{"member": "(+1/0)", "note": "HSE06's is over 2.5."}, {"member": "(0/-1)", "note": "-1 is never the stable charge. HSE06's, DD-r²SCAN's and HISS's rest on an extended curve."}, {"member": "(-1/-2)", "note": "-1 is never the stable charge."}]}, {"quantity": "the classical barrier to capturing a hole, in eV, where the level is in the gap and the curves give one under 2.5", "methods_and_checks": ["DFT, in supercells of 120 to 224 sites, with the screened hybrid HSE06, r²SCAN with 1/ε∞ of exact exchange (DD-r²SCAN), the middle-range hybrid HISS and plain r²SCAN. Each has its own band edges and its own curves, along the line between the two charges' minima. A small v is a vacancy. These missed their lab check: half of 16 in HSE06 were 0.12 to 2.3 eV where the measured activation energy is under 0.09, so a high one doesn't show that the real capture is slow."], "members": [{"member": "(+1/0)", "note": "HSE06's rests on an extended curve. In DD-r²SCAN the carrier moves to other atoms on the way to the valence band, and the curves follow it.", "HSE06": 0.05, "DD-r²SCAN": 0.01, "HISS": 0.01}, {"member": "(0/-1)", "note": "-1 is never the stable charge."}, {"member": "(-1/-2)", "note": "-1 is never the stable charge."}]}]}